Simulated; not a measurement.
{"formula": "PrAlO3", "space_group": "R-3c", "property": "the elastic constants, and the bulk, shear and Young's moduli", "method": {"name": "small strains, starting from the crystal as relaxed in optB86b-vdW", "program": "VASP 6.6.1", "run_in": "optB86b-vdW", "as_run": ["VASP strained the relaxed crystal, in optB86b-vdW."], "in_general": "The cell is strained slightly along each independent direction, its atoms are relaxed, and the elastic constants are read from the stresses, in the ground state's own method and magnetic order. The moduli are Hill's means for a dense polycrystal at 0 K. They say how a perfect crystal gives at first, and nothing of when it yields or breaks. Our DFT code, VASP or ABINIT gives the forces and stresses, and our own scripts fit the constants to them. Outside our DFT code they also relax the atoms, and they correct VASP's stress for its cutoff.", "caveats": ["Our PAW files hold the 4f electrons of Pr in the core, as those of a trivalent ion, so its 4f moments and levels are left out unless a method treats that shell by name."]}, "notes": ["VASP strained the relaxed crystal, in optB86b-vdW."], "values": {"bulk_modulus_in_GPa": 196, "shear_modulus_in_GPa": 118, "Young's_modulus_in_GPa": 294}, "structure": {"cell": {"a": 5.365, "c": 12.998}, "sites": [["Pr", "6a", 0, 0, 0.25], ["Al", "6b", 0, 0, 0], ["O", "18e", 0.455, 0, 0.25]], "relaxed_in": "optB86b-vdW", "starting_structure": "a calculated one from the Materials Project"}, "notes_on_the_results": {"notes": ["Elastic constants in GPa (atoms relaxed under strains of about 1%, x along a and y in the plane of a and b): C₁₁ = 354, C₁₂ = 134, C₁₃ = 96.1, C₃₃ = 406, C₄₄ = 123, C₁₄ = 36.4.", "A polycrystal, by Hill's mean: bulk modulus 196 GPa, shear modulus 118 GPa, Young's modulus 294 GPa, Poisson's ratio 0.25."]}, "run_times": {"this_calculation": ["The learned potential PET-OMat, finite-difference Hessian to precondition DFT's relaxation, 5 runs (10 atoms): 10 to 13 s each on 4 vCPUs (AMD EPYC), summing to 61 s.", "VASP, optB86b-vdW relaxation in a fixed cell for the elastic constants, 5 runs (10 atoms, 6×6×6 k-mesh): from 78 s (2 steps) to 4.8 min (3 steps) on 16 vCPUs, summing to 16 min.", "Together these used 4.4 vCPU-hours."]}}